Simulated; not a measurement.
{"formula": "Mo2TeSeS2", "space_group": "P3m1", "property": "Bader charges", "method": {"name": "r²SCAN+rVV10, with Bader's analysis of the density", "program": "our DFT code", "known_error": "In our tests on over 100 crystals, our DFT code's and VASP's mean charges of an element differed by 0.01 e in the median, and by about 0.3 e at most, in perchlorates, where our DFT code's match a calculation with all the electrons."}, "notes": ["Sites are numbered by element in the order of the structure's list, and are given only where an element's atoms differ by 0.05 e or more.", "A Bader charge is not an oxidation state: in a salt it's usually smaller, and in an alloy it also counts how the atoms share the space.", "Our own script averages the atoms' charges, and gives any maximum of the density on a bond between two like atoms of a non-metal or metalloid to those atoms.", "Electrons between the atoms, as in an electride, count as an atom's unless the density has a maximum there.", "The values leave out spin–orbit coupling."], "caution": "The crystal's structure or ground state is in some doubt; see the notes after the results.", "structure": {"cell": {"a": 3.289, "c": 26.134}, "sites": [["Mo", "1a", 0, 0, 0], ["Mo", "1a", 0, 0, 0.4768], ["Mo", "1b", "1/3", "2/3", 0.2343], ["Mo", "1b", "1/3", "2/3", 0.743], ["Te", "1a", 0, 0, 0.6704], ["Te", "1a", 0, 0, 0.8157], ["Se", "1b", "1/3", "2/3", 0.4132], ["Se", "1b", "1/3", "2/3", 0.5404], ["S", "1a", 0, 0, 0.1762], ["S", "1a", 0, 0, 0.2925], ["S", "1b", "1/3", "2/3", 0.0581], ["S", "1b", "1/3", "2/3", 0.9418]], "relaxed_in": "r²SCAN+rVV10", "starting_structure": "a calculated one from the Alexandria database"}, "values": {"mean_charges_e": {"Mo": 1.08, "Te": -0.26, "Se": -0.53, "S": -0.69}, "charges_of_unlike_sites_e": {"Mo1": 1.35, "Mo2": 1.05, "Mo3": 1.35, "Mo4": 0.58}, "mean_basin_volumes_Å3": {"Mo": 13.7, "Te": 26.9, "Se": 23.8, "S": 22.1}}, "ground_state": {"method": "r²SCAN+rVV10", "program": "our DFT code", "energy_above_hull_meV_per_atom": 56, "magnetic_order": "none"}, "notes_on_the_results": {"notes": ["The remaining notes are on the crystal's structure and ground state.", "The ground state's bands, in r²SCAN+rVV10, touch or overlap only slightly, and that functional can close a real gap."]}, "run_times": {"this_property": ["Our DFT code, r²SCAN+rVV10 single point with Bader charges (12 atoms, 450 k-points): 13 s on 16 vCPUs (AMD EPYC)."]}}